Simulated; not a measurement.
{"title": "Diffusion of V through ZrB₂, by Zr vacancies", "series": ["Guests in ZrB₂, on the Zr site", "V in conducting borides, oxides and phosphides, on a metal's site"], "method": "Plane-wave PAW DFT in our DFT code, in a neutral periodic cell of the ideal crystal, of fixed size, at 0 K, with no zero-point energy or spin–orbit coupling. The learned potential PET-OMat-S 1.0 proposed starting structures, and gives none of the values. r²SCAN relaxed them with quicker settings: a 2×2×2 k-mesh, a smearing of 0.2 eV, coarser grids, larger cores for a host's late metals, and plane waves that fade out around 390 eV. r²SCAN's energies are single points at those structures, on a 5×5×5 mesh (interpolated from a coarser one) with that cutoff at 390 eV and a search for lower electronic and magnetic states, and are extrapolated from a smearing of 0.1 eV to none. PBEsol, RPBE and optB86b-vdW gave single points on the coarse mesh, with spin only where r²SCAN has moments and with those structures stretched to each one's own lattice, and take r²SCAN's correction for the mesh.", "search": "The potential found 10 forms and tried 42 paths between them. r²SCAN then made 15 relaxations, screened the saddles that could matter by single points, and made 7 climbing-image elastic bands, from bent starts. No saddle's vibrations were calculated. The search allows one vacancy, within 5.8 Å of the guest, and at most one host atom on a wrong site, so it leaves out clusters of vacancies. This is diffusion through the perfect lattice, while in a real film grain boundaries are often much faster.", "definitions": "The migration barrier is the highest saddle of the lowest path found on which the guest can travel without end, over the defect's lowest form. The pair has to travel as a whole, so the vacancy must also get round the guest, or leave it and come back. A binding energy is positive where the two attract. The activation energies are the highest saddle over the lone guest on its site, with and without the cost of making the vacancy, and hold at low temperature while few guests are paired. But where a vacancy costs less than the binding energy, most guests on these sites are paired in equilibrium, so the one with equilibrium vacancies counts from the pair, and equals the migration barrier. Clusters aren't allowed for. A guest that prefers another sort of site has to pay that difference too. A removed host atom goes to a reservoir at either of two limits. Each is where the host meets that pure element (hexagonal close-packed Zr; α-rhombohedral B) or, if that comes first, where the other element's vacancies cost nothing. Each method has its own limits, which are named as in r²SCAN. These are outer bounds, which ignore antisites, the host's other compounds and any that the guest would form. A relaxation volume is by how much the defect would swell the crystal at a fixed shape (which the bulk modulus also assumes), and directions are on the conventional cell's three axes.", "known_errors": "Against measurements, the main method's activation energies with equilibrium vacancies, taken at a pure element's chemical potential or midway between the two and not at these records' narrower limits, were 51% off on average (2.25 eV, and at worst 101% too high, for Mo in MoSi₂) for 10 cases in TiC, ZrC, NbC, NiAl, MoSi₂, TiSi₂, CoSi₂ and TiN, and 9 were too high. That misses our mark for the values. The other functionals erred alike. The cell's size and the search's limits explain a part. The rest, which wasn't tested, is probably that real samples are off stoichiometry, and diffuse by clusters of defects or along boundaries. So diffusion in a real film may be many decades faster. The barrier wasn't checked apart from the other terms. In tests, a final mesh 1.6 times as dense moved 9 barriers by 0.01 eV on average (0.4% of their size, and 0.03 eV at most), and 21 vacancies' formation energies by 0.03 eV on average (1.4% of their size, and 0.13 eV at most). Cells of twice the size moved 14 barriers by 0.09 eV on average (3.0% of their size, and 0.39 eV at most), and 12 vacancies' formation energies by 0.07 eV on average (2.3% of their size, and 0.29 eV at most). VASP in our DFT code's place moved 7 barriers by 0.01 eV on average (0.3% of their size, and 0.02 eV at most), and 4 vacancies' formation energies by 0.01 eV on average (0.3% of their size, and 0.02 eV at most). The search can miss a lower path or form. Of 53 routes that a test searched again, twice as hard and with other potentials, 4 ended with a saddle or a resting form over 0.1 eV lower, and 2 with one that much higher, by up to 23% of the barrier. Binding energies are less sure in proportion. The denser mesh moved 7 of them by 0.03 eV on average (9% of their size, and 0.06 eV at most), and the larger cells moved 10 by 0.04 eV (10%, and 0.14 eV at most).", "host": {"name": "ZrB₂", "structure": "AlB₂ type", "space_group": "P6/mmm (191)", "r²SCAN lattice constants, Å": [3.168, 3.168, 3.551], "r²SCAN bulk modulus, GPa": 243, "supercell": "192 sites, at least 12.67 Å from their images", "formation energy, eV per atom": {"r²SCAN": -1.07, "PBEsol": -1.08, "RPBE": -1.0, "optB86b-vdW": -1.05}, "r²SCAN mean Bader charges, e": {"Zr": 1.65, "B": -0.83}, "r²SCAN chemical potentials, in eV from the pure elements'": {"Zr-rich": {"Zr": 0.0, "B": -1.6}, "B-rich": {"Zr": -3.2, "B": 0.0}}}, "values": {"migration barrier, eV": {"r²SCAN": 5.55, "PBEsol": 5.8, "RPBE": 5.46, "optB86b-vdW": 5.59}, "vacancy's formation energy, eV": {"against pure Zr": {"r²SCAN": 5.22, "PBEsol": 5.71, "RPBE": 5.01, "optB86b-vdW": 5.39}, "Zr-rich": {"r²SCAN": 5.22, "PBEsol": 5.71, "RPBE": 5.01, "optB86b-vdW": 5.39}, "B-rich": {"r²SCAN": 2.02, "PBEsol": 2.47, "RPBE": 2.02, "optB86b-vdW": 2.24}}, "activation energy with equilibrium vacancies, eV": {"Zr-rich": {"r²SCAN": 10.46, "PBEsol": 11.11, "RPBE": 10.09, "optB86b-vdW": 10.59}, "B-rich": {"r²SCAN": 7.26, "PBEsol": 7.87, "RPBE": 7.1, "optB86b-vdW": 7.43}}, "binding energy of the lowest pair, eV": {"r²SCAN": 0.31, "PBEsol": 0.4, "RPBE": 0.38, "optB86b-vdW": 0.39}, "activation energy at a fixed concentration of vacancies, eV": {"r²SCAN": 5.24, "PBEsol": 5.4, "RPBE": 5.08, "optB86b-vdW": 5.2}, "r²SCAN binding energy of a pair 5.49 Å apart, partly with the quicker settings, eV": 0.04, "the path's highest hop that moves the guest": {"in which": "the guest moves 3.1 Å", "its top over the lowest pair, eV": {"r²SCAN": 4.8, "PBEsol": 5.38, "RPBE": 4.93, "optB86b-vdW": 5.14}}, "directions": "That barrier is for travel within the (0 0 1) plane or any equivalent. A vacancy that goes further than 5.8 Å from the guest wasn't tried, and might open more directions at that barrier.", "migration barrier in all three dimensions (an upper bound), eV": {"r²SCAN": 8.23, "PBEsol": 8.42, "RPBE": 7.87, "optB86b-vdW": 8.22}, "agreement": "r²SCAN, PBEsol, RPBE and optB86b-vdW put the migration barrier from 5.46 to 5.80 eV, a spread of 6% of r²SCAN's value."}, "rates": {"about": "Each is log₁₀ of a rate in s⁻¹, as ν exp(−E/kT) with that functional's energy. ν is 5.5 THz, the frequency in a sine-shaped well of the limiting hop's r²SCAN height, length and mass. That leaves out the entropy and the number of equivalent hops, which can add two or more decades, and an error of 0.1 eV is 0.75 decades at 400 °C.", "one pair's passages over the highest saddle": {"100 °C": {"r²SCAN": -62.2, "PBEsol": -65.6, "RPBE": -61.0, "optB86b-vdW": -62.7}, "400 °C": {"r²SCAN": -28.8, "PBEsol": -30.7, "RPBE": -28.1, "optB86b-vdW": -29.1}, "800 °C": {"r²SCAN": -13.3, "PBEsol": -14.5, "RPBE": -12.9, "optB86b-vdW": -13.5}}}, "the lowest form, in r²SCAN": {"form": "The guest is on a site of Zr, 0.03 Å from its centre. Empty site: Zr (3.6 Å from the guest).", "guest's nearest atoms' distances, Å": {"B": [2.49, 2.49, 2.49, 2.49, 2.49, 2.49, 2.51, 2.52, 2.52, 2.52, 2.52, 2.52], "Zr": [3.14, 3.14, 3.14, 3.14, 3.15, 3.15]}, "guest's Bader charge, e": 1.24, "guest's Bader volume, Å³": 10.0, "guest's moment, μB": 0.0, "relaxation volume, Å³": -10.6, "atoms around the guest (x y z from it, Å)": "B 1.56 0.90 1.72; B 0.00 -1.80 1.72; B 0.00 1.80 1.72; B -1.56 -0.90 1.72; B 1.56 -0.90 1.72; B -1.56 0.90 1.72; B 1.53 -0.88 -1.79; B -1.53 0.88 -1.79; B 0.00 -1.77 -1.79; B 1.53 0.89 -1.79; B 0.00 1.77 -1.79; B -1.53 -0.88 -1.79; Zr 3.14 0.00 -0.03; Zr 1.57 -2.72 -0.03; Zr -1.57 2.72 -0.03; Zr -3.14 0.00 -0.03; Zr 1.57 2.72 -0.03; Zr -1.57 -2.72 -0.03"}, "the highest saddle, in r²SCAN": {"on a hop in which": "an atom of Zr moves 3.06 Å", "that atom's nearest atoms' distances, Å": {"B": [2.18, 2.18, 2.38, 2.38, 2.7, 2.7, 2.71, 2.71], "V": [2.6]}, "guest's nearest atoms' distances, Å": {"B": [2.36, 2.36, 2.42, 2.42, 2.42, 2.42, 2.61, 2.61, 2.61, 2.61, 2.97, 2.97], "Zr": [2.6, 2.94, 2.95]}, "guest's Bader charge, e": 1.04, "guest's Bader volume, Å³": 10.2, "guest's moment, μB": 0.35, "relaxation volume, Å³": -3.8, "atoms around the guest (x y z from it, Å)": "B 0.01 1.57 -1.77; B 0.01 1.57 1.77; B -1.53 0.64 -1.76; B -1.53 0.64 1.76; B 1.54 0.64 -1.76; B 1.54 0.64 1.76; Zr 0.00 -2.60 0.00; B -1.51 -1.20 -1.75; B -1.51 -1.20 1.75; B 1.52 -1.20 -1.75; B 1.52 -1.20 1.75; Zr -1.57 2.49 0.00; Zr 1.58 2.49 0.00; B 0.01 -2.08 -2.12; B 0.01 -2.08 2.12; Zr -3.08 -0.31 0.00; Zr 3.09 -0.31 0.00"}, "path": {"about": "Energies here are r²SCAN's with the quicker settings, over form A, which is the lowest with the final ones. These hops can be repeated without end, and each round advances the guest by 1.58 Å along [1 1 0] on average.", "forms": {"A": {"energy, eV": 0.0, "form": "The guest is on a site of Zr, 0.03 Å from its centre. Empty site: Zr (3.6 Å from the guest)."}, "B": {"energy, eV": 0.11, "form": "The guest is on a site of Zr, 0.03 Å from its centre. Empty site: Zr (3.1 Å from the guest)."}}, "hops": [{"from": "B", "to": "B", "in which": "an atom of Zr moves 3.06 Å", "top, eV": 5.48}, {"from": "B", "to": "B", "in which": "the guest moves 3.1 Å", "top, eV": 4.68}]}, "run_times": ["r²SCAN relaxation of the perfect supercell, in our DFT code (192 atoms): 78 s on 16 vCPUs (AMD EPYC).", "r²SCAN single points at the full cutoff, on the fine mesh with a search for lower electronic states, and on the coarse mesh, in our DFT code, 2 runs (191 to 192 atoms): 706 to 953 s each on 16 vCPUs (AMD EPYC, Intel Xeon).", "single points in PBEsol, RPBE, optB86b-vdW, in our DFT code, 2 runs (191 to 192 atoms): 275 to 293 s each on 8 vCPUs (AMD EPYC, Intel Xeon).", "relaxations of a reference crystal or molecule in each functional, in our DFT code, 8 runs (1 to 36 atoms): 5 to 49 s each on 8 vCPUs (AMD EPYC).", "a search for forms and paths with the learned potential PET-OMat-S 1.0, which only proposes structures (191 atoms): 2,781 s on 8 vCPUs (AMD EPYC).", "a stretch of the search for the lowest path, which is many r²SCAN relaxations and elastic bands, in our DFT code (191 atoms): 722 s on one H100.", "r²SCAN single points at the full cutoff, on the fine mesh with a search for lower electronic states, and on the coarse mesh, in our DFT code, 5 runs (191 to 192 atoms): 28 to 54 s each on one H100.", "single points in PBEsol, RPBE, optB86b-vdW, in our DFT code, 2 runs (191 to 192 atoms): 42 to 54 s each on one H100.", "a search for single sites' forms with the learned potential PET-OMat-S 1.0, which only proposes structures, 2 runs (191 to 192 atoms): 109 to 496 s each on 4 vCPUs (Intel Xeon).", "r²SCAN relaxations of one site, in our DFT code, 2 runs (191 to 192 atoms): 77 to 431 s each on 8 vCPUs (AMD EPYC, AMD EPYC 9755)."]}